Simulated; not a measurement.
{"formula": "EuSe", "space_group": "Fm-3m", "property": "the optical frequencies, with the atoms that move in each", "method": {"name": "lattice dynamics at Γ, starting from the crystal as relaxed in B3LYP", "program": "our DFT code", "run_in": "B3LYP", "as_run": ["Our DFT code calculated the vibrations at Γ by perturbation theory in B3LYP, for the relaxed crystal, in its magnetic order."], "in_general": "The harmonic frequencies at the zone centre of the primitive cell are calculated in the ground state's own method and magnetic order, for a metal or an insulator. They leave out the longitudinal shift, anharmonicity and the rest of the zone, so they can't show that a crystal is stable. Against 15 or more crystals' measurements, r²SCAN's and HSE06's highest frequency was typically 2 or 3% off, more if soft. Our DFT code gives the force constants, or VASP the forces on displaced atoms, from which our own scripts take them. The scripts impose the crystal's symmetry and the acoustic sum rule, and find the modes."}, "values": {"lowest_optical_vibration_at_Γ_in_cm⁻¹": 110, "highest_vibration_at_Γ_without_the_longitudinal_shift_in_cm⁻¹": 110}, "structure": {"cell": {"a": 6.299}, "sites": [["Eu", "4a", 0, 0, 0], ["Se", "4b", 0.5, 0.5, 0.5]], "relaxed_in": "B3LYP", "starting_structure": "a measured one from the Crystallography Open Database"}, "notes_on_the_results": {"notes": ["Our DFT code calculated the vibrations at Γ by perturbation theory in B3LYP, for the relaxed crystal, in its magnetic order.", "Optical vibrations at Γ in cm⁻¹: 110 (×3). Its kinetic energy is 66% Se and 34% Eu.", "Each element's frequency in cm⁻¹, if one of its atoms moved in every primitive cell, all in step, with the other atoms held, as a root mean square over sites and directions: Eu 64 and Se 89. The root mean square of all the frequencies at Γ, with the three acoustic ones as zero, is 78 cm⁻¹."]}, "run_times": {"this_calculation": ["Our DFT code, B3LYP DFPT Γ-point phonons with their ground state (2 atoms, 9×9×9 k-mesh, spin-polarised): 4.2 min on 32 vCPUs (Intel Xeon)."]}}